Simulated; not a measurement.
{"formula": "K7Pt4(CN)16·6H2O", "space_group": "P-1", "property": "relaxed structure and formation energy", "method": {"name": "r²SCAN+rVV10", "program": "dft", "known_error": "On molecular and organic crystals with hydrogen in our tests, none with a Hubbard U, it put 14 formation energies 0.1 eV per atom below their measured enthalpies, and made volumes 5% too small, on average. Its competing phases and elements may have used any of our builds. Put on one zero, their energies agreed within 0.13 meV per atom in nine of ten, but about one magnetic run in fifty ended in another state."}, "notes": ["The values with spin–orbit coupling rest on a further run, with no atom moved. All the others leave it out.", "The hull is built from a list of measured and predicted phases of these elements, in the same method. Most of those were relaxed by a learned potential and then loosely by DFT, which in a few left the potential's cell as it was.", "In our tests the cohesive energies of 22 transition metals missed by 0.4 eV per atom on average, and a compound carries its elements' errors in proportion.", "A label such as K1 counts that element's sites, in the structure's order.", "Our list of phases has no other structure of this formula, so none was compared."], "caution": "Some of these results are doubtful; see the notes after them.", "values": {"formation_energy_eV_per_atom": -0.445, "energy_above_hull_meV_per_atom": 151, "cohesive_energy_eV_per_atom": 4.97, "band_gap_eV": 0.0, "states_at_fermi_level_per_eV_per_atom": 0.016, "unenhanced_sommerfeld_coefficient_mJ_per_K2_per_mol_of_atoms": 0.04, "density_g_per_cm3": 3.01, "volume_Å3_per_atom": 14.26, "magnetic_order": "none", "formation_energy_with_spin_orbit_eV_per_atom": -0.445, "band_gap_with_spin_orbit_eV": 0.0, "states_at_fermi_level_with_spin_orbit_per_eV_per_atom": 0.017, "dimensions_of_bonding": 3, "is_polar": false, "nearest_neighbours_Å": {"O–H": 0.97, "C–N": 1.16, "Pt–C": 1.98, "K–O": 2.67, "K–N": 2.79}, "neighbours": {"K1": "4 N (2 at 2.81 and 2 at 2.86 Å) and 2 O at 2.98 Å", "K2": "2 O at 2.75 Å and 5 N at 2.79 to 3.18 Å", "K3": "3 O (1 at 2.71, 1 at 2.80 and 1 at 3.19 Å) and 5 N at 2.86 to 3.01 Å", "K4": "1 O at 2.67 Å, 6 N at 2.80 to 3.11 Å and 1 C at 3.17 Å [1 more C at 3.30 Å]", "Pt1, Pt2 and Pt3": "4 C at 1.98 to 1.99 Å and 2 Pt at 2.91 Å [PtC₄ square, angles 86 to 94°]", "C1, C2, C3, C4, C6, C7 and C8": "1 N at 1.16 Å and 1 Pt at 1.98 to 1.99 Å (N–C–Pt 174 to 179°)", "C5": "1 N at 1.16 Å, 1 Pt at 1.98 Å (N–C–Pt 178°) and 1 K at 3.17 Å", "O1 and O2": "2 H at 0.97 Å (102 to 104° apart) and 2 K at 2.71 to 2.80 Å (K–O–K 92 to 98°)", "O3": "2 H at 0.97 and 0.98 Å (102° apart) and 3 K (1 at 2.67, 1 at 2.98 and 1 at 3.19 Å)", "N1, N3, N4 and N5": "1 C at 1.16 Å and 3 K at 2.79 to 3.05 Å", "N2 and N7": "1 C at 1.16 Å and 2 K at 2.86 to 3.18 Å", "N6 and N8": "1 C at 1.16 Å and 1 K at 2.86 to 2.98 Å", "H1 and H3": "1 O at 0.97 Å, facing 1 N at 2.10 to 2.24 Å (O–H···N 145 to 148°)", "H2, H5 and H6": "1 O at 0.97 to 0.98 Å, facing 1 N at 1.80 to 1.98 Å (O–H···N 163 to 171°)", "H4": "1 O at 0.97 Å, facing 1 N at 2.26 Å (O–H···N 138°)"}, "shortest_distances_of_other_pairs_Å": {"K–K": 3.94}, "lowest_mixture_of_other_formulas": [{"formula": "KCON", "space_group": "R-3c", "share_of_atoms": 0.393, "formation_energy_eV_per_atom": -1.178, "structure_is_from": "our own calculations"}, {"formula": "C3H6N6", "space_group": "P2_1/c", "share_of_atoms": 0.307, "formation_energy_eV_per_atom": -0.23}, {"formula": "NH3", "space_group": "P2_13", "share_of_atoms": 0.098, "formation_energy_eV_per_atom": -0.365, "structure_is_from": "the Materials Project"}, {"formula": "C", "share_of_atoms": 0.094}, {"formula": "Pt", "share_of_atoms": 0.066}, {"formula": "K2CN2", "space_group": "C2/m", "share_of_atoms": 0.041, "formation_energy_eV_per_atom": -0.634, "structure_is_from": "the Materials Project"}], "energy_above_that_mixture_meV_per_atom": 151}, "measured": ["Measured: volume 14.99 Å³/atom (diffraction)."], "structure": {"cell": {"a": 9.159, "b": 10.083, "c": 11.305, "alpha": 103.71, "beta": 110.64, "gamma": 106.25}, "sites": [["K", "1a", 0, 0, 0], ["K", "2i", -0.0059, 0.8304, 0.6088], ["K", "2i", 0.2806, 0.5716, 0.6756], ["K", "2i", 0.3732, 0.251, 0.869], ["Pt", "1c", 0, 0.5, 0], ["Pt", "1f", 0.5, 0, 0.5], ["Pt", "2i", 0.2343, 0.7468, 0.2579], ["C", "2i", 0.0297, 0.3636, 0.0999], ["C", "2i", 0.0786, 0.8517, 0.2323], ["C", "2i", 0.1339, 0.6647, 0.3685], ["C", "2i", 0.1874, 0.4972, 0.9504], ["C", "2i", 0.3288, 0.8401, 0.1508], ["C", "2i", 0.3266, 0.0361, 0.5552], ["C", "2i", 0.3855, 0.6362, 0.276], ["C", "2i", 0.4737, 0.1366, 0.4015], ["O", "2i", 0.2919, 0.4097, 0.4526], ["O", "2i", 0.2927, 0.8515, 0.8026], ["O", "2i", 0.337, 0.2407, 0.0916], ["N", "2i", 0.014, 0.0884, 0.7853], ["N", "2i", 0.0425, 0.2859, 0.1607], ["N", "2i", 0.0712, 0.6269, 0.4347], ["N", "2i", 0.2272, 0.0631, 0.5865], ["N", "2i", 0.2956, 0.5015, 0.9185], ["N", "2i", 0.383, 0.8974, 0.0888], ["N", "2i", 0.4708, 0.5697, 0.2768], ["N", "2i", 0.4546, 0.216, 0.3438], ["H", "2i", 0.2441, 0.3998, 0.3581], ["H", "2i", 0.2986, 0.8569, 0.8913], ["H", "2i", 0.3314, 0.3366, 0.1225], ["H", "2i", 0.3869, 0.3809, 0.465], ["H", "2i", 0.3749, 0.2216, 0.1759], ["H", "2i", 0.4044, 0.9238, 0.8265]], "relaxed_in": "r²SCAN+rVV10", "before_relaxation": {"source": "a calculated one from the Materials Cloud three-dimensional crystals database, as copied in the data set Massive Atomic Diversity", "space_group": "P-1", "cell": {"a": 9.285, "b": 10.243, "c": 11.266, "alpha": 105.42, "beta": 110.14, "gamma": 105.95}, "sites": [["K", "1a", 0, 0, 0], ["K", "2i", 0.0167, 0.8435, 0.6137], ["K", "2i", 0.2784, 0.5684, 0.667], ["K", "2i", 0.3729, 0.2587, 0.8802], ["Pt", "1c", 0, 0.5, 0], ["Pt", "1f", 0.5, 0, 0.5], ["Pt", "2i", 0.2357, 0.747, 0.2568], ["C", "2i", 0.0291, 0.3661, 0.0962], ["C", "2i", 0.0849, 0.8519, 0.232], ["C", "2i", 0.1351, 0.6683, 0.3659], ["C", "2i", 0.1819, 0.4963, 0.947], ["C", "2i", 0.3329, 0.8356, 0.152], ["C", "2i", 0.3336, 0.041, 0.5589], ["C", "2i", 0.3789, 0.6336, 0.2722], ["C", "2i", 0.4775, 0.1357, 0.406], ["O", "2i", 0.2625, 0.3784, 0.4376], ["O", "2i", 0.3035, 0.8558, 0.8113], ["O", "2i", 0.3461, 0.2495, 0.1065], ["N", "2i", 0.0071, 0.089, 0.7864], ["N", "2i", 0.0421, 0.289, 0.1559], ["N", "2i", 0.0718, 0.6293, 0.4312], ["N", "2i", 0.2372, 0.0704, 0.5934], ["N", "2i", 0.2888, 0.5006, 0.9137], ["N", "2i", 0.3913, 0.8911, 0.0916], ["N", "2i", 0.4585, 0.5627, 0.2712], ["N", "2i", 0.4609, 0.2172, 0.3522], ["H", "2i", 0.2043, 0.3658, 0.3408], ["H", "2i", 0.3162, 0.86, 0.9033], ["H", "2i", 0.3546, 0.3509, 0.1485], ["H", "2i", 0.3561, 0.3501, 0.4413], ["H", "2i", 0.3834, 0.225, 0.1887], ["H", "2i", 0.4115, 0.9333, 0.8344]]}}, "notes_on_the_results": {"notes": ["DFT reaches this structure both by itself and after a learned potential has taken the relaxation's first steps. No distortion of lower symmetry was looked for, except any that an order of spins or orbitals brings, so the crystal may be unstable against one.", "The states at the Fermi level are averaged over about 0.1 eV. The mesh of k-points doesn't resolve so few, so they and the Sommerfeld coefficient are only rough.", "The formation energy is relative to bcc K, fcc Pt, graphite, O₂ molecules, N₂ molecules and H₂ molecules.", "No lower state came from starting with parallel spins.", "Its Fermi level lies about 0.7 eV below a gap of about 0.8 eV, with 1 hole between them for every 61 atoms."]}, "run_times": {"relaxation_and_ground_state": ["The learned potential PET-MAD, first guess at the structure, which DFT may not use (61 atoms): 23 s on 4 vCPUs (Intel Xeon).", "r²SCAN+rVV10 single point, 7 runs (61 atoms): from 14 s (12 k-points, spin-polarised) to 87 s (120 k-points, spin-polarised) on 16 vCPUs, summing to 5.3 min.", "r²SCAN+rVV10 relaxation, 2 runs (61 atoms): 19 s (18 k-points, 6 steps) and 90 s (48 k-points, 7 steps) on 16 vCPUs (AMD EPYC).", "r²SCAN+rVV10 single point with band energies (61 atoms, 64 k-points, bands at 179 k-points): 3.8 min on 16 vCPUs (Intel Xeon).", "r²SCAN+rVV10 single point with density of states (61 atoms, 36 k-points, 288-point k-mesh for the density of states): 1.9 min on 16 vCPUs (Intel Xeon).", "r²SCAN+rVV10+SOC single point with density of states (61 atoms, 36 k-points, 288-point k-mesh for the density of states): 5.6 min on 16 vCPUs (AMD EPYC).", "Together these used 5.0 vCPU-hours."]}}